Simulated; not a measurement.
{"formula": "Ge3Cl5F", "space_group": "Cm", "property": "spin–orbit splittings at the band edges", "method": {"name": "r²SCAN with spin–orbit coupling", "program": "dft", "known_error": "In our tests on 11 semiconductors with no atom heavier than tellurium, r²SCAN's split-off energies were typically 5% under the measured ones (in Carrier and Wei, arXiv:cond-mat/0403409), while its gaps are usually too narrow, and its spin splittings have had only one test against measurement (Sakano et al., arXiv:1205.3005)."}, "notes": ["The bands, and so the gap, were made self-consistent with spin–orbit coupling, with no atom moved.", "Coordinates of k are in the reciprocal axes of the conventional cell.", "The remaining notes are on the crystal's structure and ground state.", "The gap of a halide in r²SCAN+rVV10 is typically 25 to 35% too narrow, by our tests."], "caution": "The crystal's structure or ground state is in some doubt; see the notes after the results.", "values": {"r²SCAN_gap_without_the_coupling_eV": 3.26, "r²SCAN_gap_with_the_coupling_eV": 3.24, "valence_top_at": "near k = (1, 0.17, 0)", "conduction_bottom_at": "near k = (0.38, 0.5, 0.08)", "valence_spin_splitting_meV": 17, "valence_spin_splitting_coefficient_α_eV_Å": 0.07, "conduction_spin_splitting_meV": 26, "conduction_spin_splitting_coefficient_α_eV_Å": 0.17}, "structure": {"cell": {"a": 11.068, "b": 8.655, "c": 9.799, "beta": 96.52}, "sites": [["Ge", "2a", 0, 0, 0], ["Ge", "2a", 0.0723, 0, 0.6328], ["Ge", "2a", 0.3696, 0, 0.3024], ["Ge", "2a", 0.471, 0, 0.8474], ["Ge", "2a", 0.7075, 0, 0.5862], ["Ge", "2a", 0.7704, 0, 0.2167], ["Cl", "2a", 0.1741, 0, 0.8749], ["Cl", "2a", 0.2584, 0, 0.5596], ["Cl", "2a", 0.4913, 0, 0.101], ["Cl", "2a", 0.9529, 0, 0.3521], ["Cl", "4b", 0.0575, 0.3104, 0.5805], ["Cl", "4b", 0.234, 0.192, 0.2154], ["Cl", "4b", 0.4017, 0.3085, 0.8627], ["F", "2a", 0.6335, 0, 0.8586], ["F", "2a", 0.6837, 0, 0.376]], "relaxed_in": "r²SCAN+rVV10", "starting_structure": "a calculated one from the Alexandria database"}, "ground_state": {"method": "r²SCAN+rVV10", "program": "dft", "energy_above_hull_meV_per_atom": 71, "magnetic_order": "none"}, "notes_on_the_results": {"notes": ["Without the coupling, neither edge is a threefold level that lies clear of the other bands, so no split-off energy is given.", "Spins at the valence edge: the band's two branches lie 17 meV apart. The edge lies 0.121 Å⁻¹ from the zone-boundary point k = (1, 0, 0), where time reversal makes them meet, and 5.8 meV higher than the band there. Near that point they part by 2αk, with a linear coefficient α of 0.07 eV Å along [0 1 0], under 0.05 roughly along [1 0 3], and next to nothing at right angles to both. The spins mix Rashba's pattern with Dresselhaus's. Their component along any one axis makes up at most 87% of their squared length, with each direction of k weighted by its splitting squared. Rashba's pattern makes up 60% of the spins' squared length, with the same weights.", "Spins at the conduction edge: the band's two branches lie 26 meV apart. The edge lies 0.084 Å⁻¹ from the zone-boundary point k = (0.5, 0.5, 0), where time reversal makes them meet, and 7.7 meV lower than the band there. Near that point they part by 2αk, with a linear coefficient α of 0.17 eV Å roughly along [3 0 −2] and next to nothing across it. The spins keep mostly to one axis, roughly along [1 −3 −2]. Their component along it makes up 95% of their squared length, with each direction of k weighted by its splitting squared. The points that are equivalent to it, or nearly, have other axes, and over them all the share is 51%. Rashba's pattern makes up 23% of the spins' squared length, with the same weights.", "The remaining notes are on the crystal's structure and ground state.", "The crystal's relaxation moved far from the starting structure."]}, "run_times": {"this_property": ["r²SCAN single point (18 atoms, 24 k-points): 23 s on 4 vCPUs (Intel Xeon).", "r²SCAN single point (18 atoms, 100 k-points): 18 s on 16 vCPUs (Intel Xeon).", "r²SCAN single point with band energies, 3 runs (18 atoms, 24 k-points): from 8 s (bands at 34 k-points) to 23 s (bands at 44 k-points) on 16 vCPUs, summing to 52 s.", "r²SCAN single point with band energies (18 atoms, 24 k-points, bands at 17 k-points): 39 s on 4 vCPUs (Intel Xeon).", "r²SCAN+SOC single point with band energies (18 atoms, 24 k-points, with a search for the band edges over many further k-points): 4.0 min on 16 vCPUs (Intel Xeon).", "Together these used 87 vCPU-minutes."]}}